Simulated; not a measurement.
{"formula": "YCo2Si2", "space_group": "I4/mmm", "property": "phonon-limited electrical resistivity", "method": {"name": "Harmonic phonons and their coupling to the electrons by linear response in r²SCAN, without spin–orbit coupling, and then the Boltzmann equation, whose result our own script scales to the converged plasma energy", "program": "dft", "known_error": "In our tests it gave 0.35 to 1.6 times the measured resistivities of 37 compounds, and typically 0.85 times."}, "notes": ["The mesh of phonons stands for a supercell 12 Å wide. The electrons' smearing of 0.4 eV, with which the phonons were calculated, can hide a weak charge-density wave. For the sums over the Fermi surface, the phonons and their coupling were interpolated onto a much denser mesh.", "The resistivity that is given without an axis is the inverse of the conductivity's mean over directions, the mean free path is a mean too, and the plasma energy a root mean square.", "In our tests on 20 superconductors, λ in r²SCAN was typically 1.5 times the value inferred from experiment."], "caution": "Some of these results are doubtful; see the notes after them.", "values": {"resistivity_300K_microohm_cm": 12, "resistivity_by_axis_300K_microohm_cm": {"a": 16, "c": 7.9}, "resistivity_rise_300K_percent_per_K": 0.4, "resistivity_77K_microohm_cm": 1.2, "resistivity_of_8nm_wire_along_best_of_three_axes_300K_microohm_cm": 17, "current_weighted_mean_free_path_300K_nm": 13, "drude_lifetime_300K_fs": 24, "electronic_thermal_conductivity_by_wiedemann_franz_300K_W_per_m_K": 60, "plasma_energy_eV": 4.1, "plasma_energy_by_axis_eV": {"a": 3.5, "c": 5.1}, "root_mean_square_fermi_speed_1e6_m_per_s": 0.47, "states_of_both_spins_at_fermi_level_per_eV_per_atom": 0.42, "electron_phonon_coupling_lambda": 0.17, "transport_electron_phonon_coupling": 0.19, "phonon_energy_below_which_half_of_the_transport_coupling_lies_meV": 24, "phonon_energy_below_which_half_of_the_resistivity_at_77K_lies_meV": 19}, "structure": {"cell": {"a": 3.851, "c": 9.733}, "sites": [["Y", "2a", 0, 0, 0], ["Co", "4d", 0, 0.5, 0.25], ["Si", "4e", 0, 0, 0.3704]], "relaxed_in": "r²SCAN", "starting_structure": "a calculated one from the Materials Project"}, "ground_state": {"method": "r²SCAN", "program": "dft", "energy_above_hull_meV_per_atom": 0, "magnetic_order": "none"}, "notes_on_the_results": {"notes": ["In μΩ cm, the resistivity is 1207 times the transport coupling, λ_tr, over the square of the plasma energy in eV, times 0.89 for how fully 300 K excites the phonons, and times 0.98 for the rest: the current favours the states that scatter least, and the bands change within kT of the Fermi level. The rise with temperature and the value at 77 K are by Ziman's formula, which at 77 K lay 10 to 80% above the full Boltzmann equation in our tests.", "The wire is a square one along c, the best of three directions at right angles, whose walls scatter every electron diffusely. Wires in other directions may differ: in our two tests on cubic metals, they gave up to 7% more in NiAl, and about twice as much in ReO₃.", "The mean free path isn't scaled to the converged plasma energy, and its convergence with the mesh for the Fermi surface wasn't checked. With an eighth of the points on the mesh for the Fermi surface, the resistivity comes out within 1%, and the wire's differs by under 1%. The full mesh's density of states is within 3% of the converged one. The phonons' own mesh wasn't refined. The phonons were calculated directly at none of the wavevectors that would double the primitive cell, so an instability there could be missed."]}, "run_times": {"this_property": ["r²SCAN single point, 2 runs (5 atoms): 4 s (147 k-points) and 6 s (1,200 k-points) on 4 vCPUs (Intel Xeon Platinum 8488C).", "r²SCAN relaxation (5 atoms, 512 k-points, 3 steps): 11 s on 4 vCPUs (Intel Xeon Platinum 8488C).", "r²SCAN DFPT electron–phonon coupling with its ground state, Boltzmann resistivity and Eliashberg equations (5 atoms, 9×9×9 k-mesh, 3×3×3 q-mesh, 22×22×22 fine k- and q-mesh): 10 min on 60 vCPUs (Intel Xeon).", "Together these used 10 vCPU-hours."]}}